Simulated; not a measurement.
{"formula": "SnGeTe2", "space_group": "Pnma", "property": "spin–orbit splittings at the band edges", "method": {"name": "r²SCAN with spin–orbit coupling", "program": "dft", "known_error": "In our tests on 11 semiconductors with no atom heavier than tellurium, r²SCAN's split-off energies were typically 5% under the measured ones (in Carrier and Wei, arXiv:cond-mat/0403409), while its gaps are usually too narrow, and its spin splittings have had only one test against measurement (Sakano et al., arXiv:1205.3005)."}, "notes": ["The bands, and so the gap, were made self-consistent with spin–orbit coupling, with no atom moved.", "The crystal has an inversion, which with time reversal keeps every level twofold, so no band's spins are split.", "Coordinates of k are in the reciprocal axes of the conventional cell."], "caution": "The crystal's structure or ground state is in some doubt; see the notes after the results.", "structure": {"cell": {"a": 6.444, "b": 4.175, "c": 19.996}, "sites": [["Sn", "4c", 0.156, 0.25, 0.057], ["Ge", "4c", 0.3279, 0.25, 0.8365], ["Te", "4c", 0.1172, 0.25, 0.4266], ["Te", "4c", 0.3943, 0.25, 0.6592]], "relaxed_in": "r²SCAN+rVV10", "starting_structure": "a calculated one from the Alexandria database"}, "values": {"r²SCAN_gap_without_the_coupling_eV": 0.35, "r²SCAN_gap_with_the_coupling_eV": 0.26, "valence_top_at": "near k = (0.25, 0, 0)", "conduction_bottom_at": "near k = (0, 0.4, 0)", "valence_spin_splitting_meV": 0, "valence_spin_splitting_coefficient_α_eV_Å": 0, "conduction_spin_splitting_meV": 0, "conduction_spin_splitting_coefficient_α_eV_Å": 0}, "ground_state": {"method": "r²SCAN+rVV10", "program": "dft", "energy_above_hull_meV_per_atom": 109, "magnetic_order": "none"}, "notes_on_the_results": {"notes": ["Without the coupling, neither edge is a threefold level that lies clear of the other bands, so no split-off energy is given.", "The remaining notes are on the crystal's structure and ground state.", "Another structure of this formula, one from Alexandria in space group R-3m, lies 73 meV per atom below the crystal.", "In r²SCAN+rVV10, a gap as narrow as this crystal's is often half the real one, or less."]}, "run_times": {"this_property": ["r²SCAN single point, 2 runs (16 atoms): 15 s (18 k-points) and 26 s (80 k-points) on 4 vCPUs (AMD EPYC).", "r²SCAN single point with band energies, 5 runs (16 atoms, 48 k-points): from 13 s (bands at 30 k-points) to 24 s (bands at 44 k-points) on 16 vCPUs (AMD EPYC), summing to 86 s.", "r²SCAN+SOC single point with band energies (16 atoms, 30 k-points, with a search for the band edges over many further k-points): 90 s on 16 vCPUs (AMD EPYC).", "Together these used 50 vCPU-minutes."]}}